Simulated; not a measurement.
{"formula": "TlReOCl4", "space_group": "C2/m", "property": "one free layer's structure and bands, and the energy to peel it off the crystal", "method": {"name": "r²SCAN+rVV10, with HSE06 for the gap that is marked so", "program": "dft", "known_error": "Layers with moments or a Hubbard U are all but untested against measurement, and in our tests of r²SCAN+rVV10 on others its exfoliation energies lay within the wide scatter of measurements for three crystals and 35% under the one measurement for a fourth, the gaps of 11 monolayers were on average a fifth narrower than tunnelling spectra give on a substrate (which itself narrows them), and the ionisation energies of three dichalcogenides were within 0.15 eV of the usual values on a substrate, so that with the narrow gaps their affinities came out 0.4 to 0.6 eV too large, while wide-gap BN's ionisation energy was 1.5 eV too small. Those tests were all without HSE06."}, "notes": ["The gap is called direct or indirect in the zone of the layer's magnetic cell.", "X lies along the layer's a, and Y along its b.", "The layer's other figures leave out spin–orbit coupling.", "The free layer keeps the order of spins that it has within the crystal, and no other was tried.", "The crystal's spins or orbitals distort it. The bulk structure given here averages that out, but the layer keeps it, and its strain and contacts are counted from the distorted crystal.", "The shortest contact between the crystal's layers is Cl–Cl.", "The layer was relaxed with about 14 Å of vacuum between its images, keeping its symmetry, and wasn't tested for distortions or unstable vibrations. Its cell is converged to about 0.3% by its stress, with any steps made between relaxations in fixed cells.", "The space group and the ground state are the bulk crystal's, as are the sizes of the errors in the later notes, though their warnings about the method hold for the layer too.", "The remaining notes are on the crystal's structure and ground state.", "Without a U, the gap in r²SCAN+rVV10 of a compound with moments on an open d shell can be several times too narrow.", "The magnetic orders were compared without spin–orbit coupling, which is strong on Re, and can change which is lowest.", "r²SCAN+rVV10 can choose the wrong magnetic order, or give one to a crystal that really has none."], "caution": "Some of these results are doubtful; see the notes after them.", "values": {"exfoliation_energy_meV_per_Å2": 15.8, "exfoliation_energy_meV_per_atom": 63, "layer_band_gap_eV": 0.59, "layer_gap_is_direct": null, "layer_least_direct_gap_eV": 0.64, "layer_least_direct_gap_at": "S", "layer_band_gap_hse06_eV": 1.1, "layer_band_gap_with_spin_orbit_eV": 0.48, "layer_ionisation_energy_eV": 6.66, "layer_electron_affinity_eV": 6.06, "layer_magnetic_order": "antiferromagnetic", "layer_thickness_between_outermost_nuclei_Å": 3.33, "layer_strain_when_freed_percent": {"least": -0.8, "greatest": -0.1}, "layer_spacing_in_the_crystal_Å": 5.69, "shortest_contact_between_layers_Å": 3.43}, "structure": {"free_layer": {"layer_group_in_its_standard_setting": "pmmm", "cell": {"a": 7.405, "b": 14.904, "gamma": 90.0}, "columns": ["element", "x", "y", "height_Å", "moment_within_its_sphere_μB"], "atoms": [["Tl", 0.0, 0.0, 0.0, 0.02], ["Tl", 0.0, 0.25, 0.0, 0.0], ["Tl", 0.0, 0.5, 0.0, -0.02], ["Tl", 0.0, 0.75, 0.0, 0.0], ["Re", 0.5, 0.125, 0.0, 0.7], ["Re", 0.5, 0.375, 0.0, -0.7], ["Re", 0.5, 0.625, 0.0, -0.7], ["Re", 0.5, 0.875, 0.0, 0.7], ["O", 0.5, 0.0, 0.0, -0.14], ["O", 0.5, 0.25, 0.0, 0.0], ["O", 0.5, 0.5, 0.0, 0.14], ["O", 0.5, 0.75, 0.0, 0.0], ["Cl", 0.2756, 0.125, -1.665, 0.06], ["Cl", 0.2756, 0.375, -1.665, -0.06], ["Cl", 0.2756, 0.625, -1.665, -0.06], ["Cl", 0.2756, 0.875, -1.665, 0.06], ["Cl", 0.7244, 0.125, -1.665, 0.06], ["Cl", 0.7244, 0.375, -1.665, -0.06], ["Cl", 0.7244, 0.625, -1.665, -0.06], ["Cl", 0.7244, 0.875, -1.665, 0.06], ["Cl", 0.2756, 0.125, 1.665, 0.06], ["Cl", 0.2756, 0.375, 1.665, -0.06], ["Cl", 0.2756, 0.625, 1.665, -0.06], ["Cl", 0.2756, 0.875, 1.665, 0.06], ["Cl", 0.7244, 0.125, 1.665, 0.06], ["Cl", 0.7244, 0.375, 1.665, -0.06], ["Cl", 0.7244, 0.625, 1.665, -0.06], ["Cl", 0.7244, 0.875, 1.665, 0.06]], "relaxed_in": "r²SCAN+rVV10"}, "bulk_crystal": {"cell": {"a": 12.054, "b": 3.729, "c": 7.466, "beta": 109.32}, "sites": [["Tl", "2a", 0, 0, 0], ["Re", "2d", 0, 0.5, 0.5], ["O", "2c", 0, 0, 0.5], ["Cl", "4i", 0.3504, 0, 0.2009], ["Cl", "4i", 0.3598, 0, 0.6552]], "relaxed_in": "r²SCAN+rVV10", "starting_structure": "a calculated one, made by putting other elements into a structure from the Materials Project or the Crystallography Open Database and relaxing it with the learned potential PET-OMat"}}, "ground_state": {"method": "r²SCAN+rVV10", "program": "dft", "energy_above_hull_meV_per_atom": 13, "magnetic_order": "antiferromagnetic"}, "notes_on_the_results": {"notes": ["The layer's gap comes out indirect, with its valence top at S and its conduction bottom at Y, but by under 0.1 eV, too little for the method to settle.", "In HSE06, by the DFT code, at the same positions and without spin–orbit coupling, the layer's gap is 1.10 eV. The crystal's gap in HSE06 is 1.03 eV.", "In the DFT code's r²SCAN+rVV10, the layer's gap is 0.48 eV with spin–orbit coupling and 0.59 eV without. The gaps alone don't show whether it has inverted the bands. The run with the coupling was started with the spins along the layer's normal.", "The cell given is the layer's magnetic one, with 4 times the area of its chemical cell.", "The remaining notes are on the crystal's structure and ground state.", "In its magnetic order, a distortion shifts atoms by up to 0.01 Å, which is averaged out in the structure that is given."]}, "run_times": {"this_property": ["r²SCAN+rVV10 single point, 8 runs (28 atoms, spin-polarised): from 12 s (15 k-points, cell with vacuum) to 95 s (105 k-points) on 16 vCPUs, summing to 4.8 min.", "r²SCAN+rVV10 relaxation in a fixed cell, 4 runs (28 atoms, 15 k-points, spin-polarised, cell with vacuum): from 16 s (5 steps) to 93 s (4 steps) on 16 vCPUs, summing to 2.8 min.", "r²SCAN+rVV10 single point with band energies, 5 runs (28 atoms, spin-polarised, cell with vacuum): from 38 s (8 k-points, bands at 12 k-points) to 4.8 min (15 k-points, bands at 58 k-points) on 16 vCPUs, summing to 8.8 min.", "HSE06 single point with band energies, 2 runs (28 atoms, spin-polarised): 91 s (18 k-points, bands at 6 k-points) and 3.1 min (4 k-points, bands at 10 k-points, cell with vacuum) on 32 vCPUs (Intel Xeon).", "r²SCAN+rVV10+SOC single point with band energies, 2 runs (28 atoms, 8 k-points, cell with vacuum): 2.4 min (bands at 12 k-points) and 2.8 min (with a search for the band edges over many further k-points) on 16 vCPUs (Intel Xeon).", "Together these used 8.2 vCPU-hours."]}}